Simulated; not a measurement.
{"material": "amorphous Zr₆₂Al₁₆Ta₁₄Y₈ oxide", "family": "amorphous high-κ oxides", "design": {"base": "Zr", "second": "Ta", "second_percent": 14, "third": "Y", "third_percent": 8, "fourth": "Al", "fourth_percent": 16, "nitrogen": 0}, "nominal_atomic_percent": {"Al": 5.42, "O": 66.1, "Ta": 4.75, "Y": 2.71, "Zr": 21.02}, "method": "One cell of this glass, which learned potentials quenched from the melt and DFT then relaxed. One cell's values scatter about the glass's. Springs kept the hot anions from pairing. So fast a quench leaves more disorder than a real glass has, and the composition may really crystallise or unmix. VASP then calculated the cells in r²SCAN+rVV10 at one k-point, without spin. A cell counts as relaxed if no force is over 0.15 eV/Å. A learned potential proposes how the ions follow a strain or a field, and directions in which it slides are pinned. That can leave one cell's modulus a fifth too high. The moduli are Voigt's averages, an upper bound. Neighbours are counted within 1.32 times the cation's usual distance to its three nearest anions, and their means are over the cations. The mean bond length averages each kind of bond's median. The formation energy is from the elements' crystals and molecules, whose runs had their own cutoff and k-meshes, with no correction. The electrons' responses are plain r²SCAN's. The spectrum is of independent electrons on a finer mesh, with the empty bands raised by HSE06's shift. Tauc's line is fitted where α is 30,000 to 200,000 per cm, and no gap is given where it ends well below the cells' lowest transitions. The index is at 633 nm, from ε∞ in a finite field, with that spectrum's dispersion.", "check_against_measurements": {"summary": "Against measurements on dense films and bulk glasses of oxides and oxynitrides, this method's mean error, and its root-mean-square error in a change, were: density 1% low and 5% (45 cases); Young's modulus 18% low and 21% (29 cases); index 1% high and 3% (34 cases); dielectric constant κ 3% low and 37% (76 cases); Tauc gap 13% low and 23% (31 cases, and 1 with no value). Over amorphous materials of all sorts, they were 1% high and 2% for 50 bond lengths, and 1% high and 13% for 53 coordination numbers. No formation energy or thermal conductivity was compared.", "properties": {"density": {"bar": "met", "least_change_taken_as_resolved": "12%"}, "Young's modulus": {"bar": "missed, with an error in a change of 21% (23% among films), against a bar of 11% and 64% for predicting no change", "least_change_taken_as_resolved": "26%"}, "refractive index": {"bar": "missed, with an error in a change of 4.1% among films, against a bar of 3.5% and 19% for predicting no change", "least_change_taken_as_resolved": "7%"}, "dielectric constant κ": {"bar": "missed, with an error in a change of 37% (45% among films), against a bar of 15% and 90% for predicting no change", "least_change_taken_as_resolved": "57%"}, "Tauc gap": {"bar": "missed, with an error in a change of 23%, against a bar of 9% and 39% for predicting no change", "least_change_taken_as_resolved": "26%"}, "mean bond length": {"bar": "missed, with an error in a change of 2.7% among films, against a bar of 2% and 22% for predicting no change", "least_change_taken_as_resolved": "4%"}, "mean coordination number": {"bar": "missed, with an error in a change of 13% (15% among films), against a bar of 10% and 69% for predicting no change", "least_change_taken_as_resolved": "17%"}}}, "known_limit": "In the comparison with measurements, five of nine films with much La or Zr had a calculated κ of 1.6 to 1.8 times the measured one, though two of LaLuO₃ had a third too little. So a rise in κ that comes from adding either may not be real.", "atoms_in_the_cell": {"Al": 6, "O": 68, "Ta": 5, "Y": 3, "Zr": 21}, "density_g_per_cm3": 5.69, "youngs_modulus_gpa": 162.713, "mean_coordination": 6.143, "mean_bond_length_angstrom": 2.088, "formation_energy_ev_per_atom": -3.529, "bulk_modulus_gpa": 130.615, "shear_modulus_gpa": 62.951, "failures": [], "structure_from_the_learned_potential": {"cubic_cell_side_angstrom": 10.812, "positions_angstrom": {"Al": [[7.03, 10.163, 2.101], [6.322, 0.761, 7.282], [8.224, 2.467, 0.138], [6.03, 4.199, 5.633], [7.18, 1.447, 4.392], [8.516, 4.624, 4.431]], "O": [[7.137, 3.226, 4.624], [4.969, 3.44, 10.67], [3.028, 6.269, 6.084], [8.753, 0.641, 4.436], [6.423, 3.912, 7.352], [8.649, 8.503, 6.065], [8.93, 6.507, 8.101], [7.349, 8.109, 9.924], [6.581, 9.161, 3.552], [9.932, 3.347, 0.384], [7.605, 3.527, 9.535], [1.312, 9.583, 7.3], [1.405, 9.746, 10.435], [1.488, 1.402, 0.105], [9.181, 9.52, 8.412], [1.751, 7.599, 9.564], [0.144, 9.469, 4.753], [9.121, 8.417, 3.376], [4.15, 0.81, 0.287], [1.277, 5.408, 7.914], [2.381, 2.544, 5.125], [2.767, 7.679, 1.205], [5.983, 0.742, 5.554], [4.333, 4.005, 5.382], [6.539, 10.083, 8.181], [4.302, 9.026, 9.835], [3.52, 1.837, 2.518], [3.133, 10.436, 5.536], [6.044, 9.497, 0.834], [6.707, 5.795, 10.729], [0.261, 6.788, 2.362], [3.565, 8.35, 7.442], [6.244, 0.804, 2.96], [1.418, 3.799, 2.828], [7.344, 3.178, 1.516], [3.688, 9.829, 2.709], [9.998, 3.702, 8.297], [9.984, 8.414, 0.004], [3.301, 5.677, 3.219], [0.235, 0.739, 8.429], [9.482, 6.201, 4.821], [5.918, 6.696, 8.281], [6.823, 1.189, 0.175], [1.89, 7.848, 3.876], [0.713, 1.105, 2.916], [6.214, 8.432, 6.176], [5.345, 1.507, 8.516], [1.98, 2.619, 7.823], [8.032, 1.446, 7.228], [8.779, 4.285, 6.199], [1.817, 3.807, 10.309], [7.457, 5.778, 3.53], [9.318, 1.292, 10.151], [8.814, 5.517, 1.401], [8.682, 10.533, 1.67], [3.035, 0.264, 8.536], [0.765, 9.503, 1.959], [3.792, 4.461, 8.308], [0.655, 4.34, 5.643], [4.195, 6.115, 10.202], [5.359, 6.974, 1.969], [6.357, 5.936, 5.6], [0.209, 1.27, 5.805], [0.461, 6.008, 0.073], [9.7, 3.777, 3.444], [5.162, 3.891, 2.578], [0.513, 7.267, 6.01], [4.265, 8.116, 4.659]], "Ta": [[3.619, 7.415, 2.879], [8.245, 3.235, 7.744], [10.689, 7.584, 4.101], [2.636, 9.251, 8.881], [0.913, 7.94, 0.655]], "Y": [[3.426, 2.284, 9.53], [8.9, 6.557, 10.313], [9.738, 10.431, 6.477]], "Zr": [[10.351, 5.654, 6.856], [3.367, 3.624, 3.516], [0.418, 2.697, 4.337], [4.882, 6.939, 6.558], [1.911, 0.86, 6.797], [10.156, 10.328, 9.879], [5.398, 2.157, 1.442], [2.252, 0.359, 1.627], [7.54, 8.235, 7.861], [5.638, 4.727, 9.251], [2.235, 8.402, 5.816], [10.046, 10.466, 3.083], [2.315, 5.589, 9.626], [5.655, 10.718, 9.969], [7.497, 7.672, 4.618], [4.787, 10.127, 4.323], [6.755, 5.085, 1.842], [10.637, 4.708, 1.698], [2.526, 4.279, 6.566], [5.538, 7.602, 10.782], [0.288, 2.511, 9.652]]}}, "structure_relaxed_by_dft": {"cubic_cell_side_angstrom": 10.817, "positions_angstrom": {"Al": [[7.039, 10.16, 2.098], [6.324, 0.775, 7.287], [8.221, 2.475, 0.13], [6.033, 4.208, 5.63], [7.188, 1.452, 4.389], [8.523, 4.622, 4.432]], "O": [[7.137, 3.231, 4.62], [4.969, 3.442, 10.682], [3.029, 6.27, 6.078], [8.761, 0.646, 4.429], [6.428, 3.921, 7.35], [8.657, 8.51, 6.072], [8.934, 6.517, 8.098], [7.349, 8.109, 9.927], [6.585, 9.159, 3.549], [9.929, 3.356, 0.375], [7.608, 3.547, 9.543], [1.315, 9.585, 7.302], [1.407, 9.747, 10.439], [1.475, 1.397, 0.114], [9.174, 9.533, 8.432], [1.762, 7.601, 9.587], [0.162, 9.468, 4.757], [9.132, 8.423, 3.389], [4.147, 0.815, 0.293], [1.277, 5.416, 7.919], [2.385, 2.537, 5.141], [2.772, 7.688, 1.21], [5.988, 0.747, 5.553], [4.337, 4.007, 5.393], [6.533, 10.097, 8.183], [4.294, 9.034, 9.835], [3.535, 1.828, 2.542], [3.139, 10.444, 5.531], [6.045, 9.5, 0.831], [6.705, 5.8, 10.733], [0.259, 6.788, 2.353], [3.558, 8.35, 7.446], [6.262, 0.799, 2.956], [1.421, 3.797, 2.827], [7.347, 3.172, 1.52], [3.696, 9.822, 2.703], [10.0, 3.713, 8.297], [9.992, 8.405, 10.809], [3.307, 5.676, 3.212], [0.235, 0.727, 8.446], [9.482, 6.204, 4.824], [5.917, 6.694, 8.292], [6.827, 1.188, 0.175], [1.894, 7.846, 3.87], [0.718, 1.102, 2.929], [6.215, 8.44, 6.178], [5.354, 1.525, 8.528], [1.966, 2.623, 7.835], [8.034, 1.443, 7.218], [8.778, 4.289, 6.196], [1.811, 3.804, 10.318], [7.459, 5.775, 3.538], [9.311, 1.311, 10.131], [8.816, 5.519, 1.402], [8.701, 10.515, 1.656], [3.043, 0.27, 8.529], [0.755, 9.506, 1.955], [3.79, 4.449, 8.315], [0.656, 4.336, 5.651], [4.194, 6.107, 10.211], [5.362, 6.977, 1.97], [6.359, 5.943, 5.607], [0.206, 1.272, 5.814], [0.461, 6.005, 0.067], [9.709, 3.777, 3.448], [5.174, 3.893, 2.593], [0.519, 7.267, 6.007], [4.267, 8.122, 4.663]], "Ta": [[3.635, 7.423, 2.88], [8.244, 3.239, 7.745], [10.703, 7.582, 4.104], [2.617, 9.265, 8.874], [0.915, 7.937, 0.66]], "Y": [[3.425, 2.291, 9.538], [8.9, 6.543, 10.307], [9.753, 10.437, 6.502]], "Zr": [[10.35, 5.657, 6.852], [3.375, 3.629, 3.522], [0.422, 2.696, 4.344], [4.881, 6.954, 6.562], [1.922, 0.869, 6.789], [10.148, 10.334, 9.911], [5.405, 2.162, 1.445], [2.261, 0.367, 1.629], [7.544, 8.249, 7.871], [5.64, 4.732, 9.254], [2.24, 8.405, 5.806], [10.059, 10.468, 3.092], [2.307, 5.592, 9.634], [5.646, 10.721, 9.975], [7.501, 7.671, 4.624], [4.796, 10.148, 4.32], [6.765, 5.088, 1.843], [10.65, 4.703, 1.697], [2.527, 4.282, 6.577], [5.529, 7.604, 10.781], [0.285, 2.514, 9.648]]}}, "run_times": ["melt and quench on the learned potential PET-MAD-S 1.6 (with VASP's single points, to correct its pressure), 6 runs (97 to 103 atoms): 3,874 to 10,172 s each on 4 vCPUs (AMD EPYC, Intel Xeon).", "r²SCAN+rVV10 relaxation in VASP, 6 runs (97 to 103 atoms): 272 to 716 s each on 16 vCPUs (AMD EPYC).", "r²SCAN response to a field in VASP, 4 runs (97 to 103 atoms): 1,922 to 2,633 s each on 16 vCPUs (AMD EPYC).", "r²SCAN+rVV10 force constants in VASP, 4 runs (97 to 103 atoms): 482 to 730 s each on 16 vCPUs (AMD EPYC).", "r²SCAN+rVV10 elastic constants in VASP, 6 runs (97 to 103 atoms): 677 to 1,490 s each on 16 vCPUs (AMD EPYC, Intel Xeon).", "HSE06 levels in VASP, 4 runs (97 to 103 atoms): 185 to 313 s each on 16 vCPUs (AMD EPYC, Intel Xeon).", "r²SCAN optical spectrum in VASP, 4 runs (97 to 103 atoms): 565 to 1,665 s each on 16 vCPUs (AMD EPYC)."]}